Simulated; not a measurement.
{"material": "amorphous SiO₂/largely crystalline HfO₂ with an oxide layer of 50% Ge and 50% Zr", "family": "dipole layers between amorphous silica and largely crystalline hafnia", "design": {"dopant": "Ge", "codopant": "Zr", "share": 50}, "added_cations_1e14_per_cm2": {"Ge": 3.63, "Zr": 3.63}, "method": "Learned potentials made this structure. NEP89 quenched the two films, and PET-MAD relaxed them, and then, with every mass set to 25 u, melted the middle of the stack at 5000 K, held it at 3200 K for 4.5 ps, cooled it to 1400 K in 9 ps and then to 100 K, and relaxed it. r²SCAN at 500 eV (PAW, Γ point, dipole correction) then relaxed it for up to 12 steps, towards 0.12 eV/Å. Atoms tagged 0 stayed where the potentials put them, and those tagged 2 moved as one body. The undoped stacks' and crystalline oxides' values were calculated beforehand in the DFT code, with the same PAW files. A threshold shift is the vacuum step of a blank, which is the same stack with a layer of HfO₂, less this stack's.", "check_against_measurements": "This method missed its check: for six elements, differences between mean shifts were 0.32 V off, where 0.25 was allowed and predicting no change gives 0.44. That supports a large change's direction, and not its size. The other quantities are unchecked. No measured shift was compared for Ge. No measured shift was compared for Zr.", "limits": "There is no silicon channel, gate metal or fixed charge, and the layer was put at the interface by hand. The potentials have no explicit long-range electrostatics. PET-MAD's energies favour large dipoles more than r²SCAN's do, so it probably exaggerates differences between layers. The slab's free faces can set its gap. The melt's height is fixed by an assumed volume for each oxide, which the added thickness mostly repeats.", "note": "This is one small glass. Its step scatters from glass to glass by 0.6 to 1.2 V, depending on the layer, so only the mean of many is a prediction. A state's shares are as the DFT code divides it among the atoms, and another division would give other shares.", "zero_of_the_shifts": "The blank only adds HfO₂ to HfO₂, which should shift nothing, yet its vacuum step lies 0.26 ± 0.05 V from that of the stack with no layer, for an unknown cause. So the zero of these shifts is unsure by about that much, and those from the blank were mostly more negative than the measured ones. This layer's mean shift is negative from the blank and positive from the stack with no layer, so the calculation doesn't show which way it moves a threshold.", "threshold_shift_of_all_cells_V": {"mean": -0.046, "standard_error": 0.062, "cells": 127, "mean_from_the_stack_with_no_layer": 0.218}, "r2SCAN": {"vacuum_step_hafnia_less_silica_eV": -0.108, "slab_gap_eV": 3.985, "highest_filled_state_shares": {"O": 0.96, "Si": 0.0, "Hf": 0.04, "Zr": 0.0, "Ge": 0.0}, "lowest_empty_state_shares": {"O": 0.61, "Si": 0.07, "Hf": 0.13, "Zr": 0.07, "Ge": 0.12}, "threshold_shift_V": -0.86, "largest_force_left_eV_per_angstrom": 0.1, "dopants": {"Ge": {"effective_coordination_number": 3.97, "oxygen_bond_angstrom": 1.752, "share_of_its_oxygens_on_Si": 0.21, "share_of_its_oxygens_on_Hf": 0.57}, "Zr": {"effective_coordination_number": 4.9, "oxygen_bond_angstrom": 2.062, "share_of_its_oxygens_on_Si": 0.06, "share_of_its_oxygens_on_Hf": 0.88}}, "Si_O_Si_bridges": 44, "oxygens_on_one_Si": 8, "O_O_bonds": 0}, "structure_from_the_learned_potentials": {"cell_angstrom": [10.5, 10.5, 29.0], "elements": "O O O Si O O Si O O Si Si Si O O Si Si O Si O Si O Si Si Si O O Si O Si O O O Si Si O O Si O O Si O O Si O O O O O O O O O O Si O Si Si O O Si O O O O O O O O Si O O O O Hf Hf O O O O O O O O Hf Hf O O Hf O O O Hf O O O O Hf Hf O O O O Hf O Hf O O O Hf O Hf Hf O O O O O Hf Hf Hf O O O Hf Hf O O Hf O Hf O O O Hf O Hf O O O O Hf O Hf O Zr O O O O Ge Ge Zr O O O O O O O O O O O O Zr Ge Zr Ge", "tags": "011011110011110001000010000011011101011110111101000011001110011110001010212112212221211212111111112222111222212212111221122122111222221121122211111111111111111111111111", "positions_angstrom": [[9.99, 1.163, 5.247], [6.766, 1.427, 10.464], [6.69, 10.196, 12.978], [6.334, 0.602, 7.037], [10.301, 8.117, 9.211], [7.583, 5.26, 12.554], [3.533, 6.205, 13.4], [1.014, 7.908, 11.594], [8.33, 4.993, 7.74], [7.31, 4.896, 9.004], [0.143, 1.824, 9.193], [4.437, 9.102, 9.573], [7.983, 9.641, 10.708], [2.605, 10.209, 11.74], [10.016, 8.405, 7.628], [2.273, 7.023, 6.857], [2.165, 5.665, 5.959], [7.77, 6.452, 11.462], [5.89, 4.426, 8.323], [10.462, 2.546, 6.036], [2.137, 4.033, 8.028], [7.879, 7.685, 5.814], [3.976, 3.757, 11.388], [8.198, 4.75, 6.123], [9.816, 9.944, 7.127], [5.176, 10.099, 6.485], [4.969, 8.501, 6.707], [7.59, 0.715, 6.019], [7.042, 2.86, 11.152], [7.133, 6.184, 9.98], [8.616, 7.689, 7.251], [5.581, 3.503, 11.456], [2.84, 0.834, 10.489], [0.17, 7.098, 10.421], [2.608, 6.528, 8.382], [7.815, 3.744, 10.013], [9.007, 10.452, 5.802], [3.266, 2.255, 11.214], [3.439, 4.653, 10.144], [7.803, 0.421, 9.741], [0.687, 1.607, 13.246], [3.49, 7.952, 6.263], [6.779, 9.206, 11.71], [9.357, 6.682, 11.252], [9.29, 0.973, 9.518], [1.282, 9.156, 14.044], [8.546, 9.016, 5.05], [0.17, 2.986, 10.324], [6.987, 0.029, 8.402], [0.841, 7.789, 6.906], [8.214, 6.169, 5.28], [1.482, 3.083, 5.676], [7.882, 8.791, 14.884], [7.023, 10.12, 14.574], [6.249, 7.796, 5.969], [5.566, 3.624, 6.924], [2.259, 5.187, 9.188], [5.449, 9.121, 10.818], [1.495, 0.966, 9.567], [2.477, 4.132, 6.444], [10.492, 2.224, 7.619], [10.214, 4.548, 13.161], [3.956, 0.185, 9.466], [3.081, 8.352, 10.052], [3.628, 4.742, 12.647], [5.664, 2.043, 7.237], [4.088, 3.887, 6.296], [4.992, 8.235, 8.296], [2.537, 8.546, 11.558], [6.736, 4.058, 5.876], [0.939, 5.716, 10.016], [9.41, 3.754, 5.693], [3.582, 0.364, 21.936], [8.822, 0.277, 19.866], [2.17, 5.621, 22.421], [3.433, 7.564, 12.47], [2.514, 9.116, 20.465], [8.79, 2.122, 23.901], [8.792, 9.118, 23.902], [2.656, 5.564, 20.236], [1.055, 0.371, 22.136], [6.306, 3.872, 22.136], [0.733, 9.122, 23.948], [0.603, 7.369, 14.275], [10.086, 0.37, 23.528], [7.77, 3.787, 18.149], [2.979, 9.407, 16.298], [2.171, 9.121, 22.421], [9.17, 6.574, 14.644], [8.791, 5.622, 23.903], [6.813, 8.328, 17.499], [8.9, 4.003, 19.866], [5.23, 6.641, 19.591], [7.548, 2.155, 20.314], [7.649, 5.592, 20.319], [4.927, 3.798, 18.449], [3.439, 7.433, 19.735], [6.18, 2.2, 18.736], [8.834, 7.365, 21.943], [3.541, 9.118, 23.894], [8.834, 0.366, 21.945], [0.732, 2.122, 23.949], [4.049, 2.723, 16.54], [4.842, 6.53, 14.303], [0.898, 1.908, 18.081], [6.307, 0.373, 22.135], [3.581, 3.868, 21.938], [1.053, 3.871, 22.133], [4.834, 7.371, 23.523], [4.535, 9.195, 19.07], [7.422, 9.122, 22.429], [2.169, 2.122, 22.42], [7.42, 9.216, 20.303], [5.98, 2.121, 23.949], [10.373, 5.259, 19.812], [8.157, 2.583, 12.297], [10.002, 2.028, 19.555], [4.834, 0.37, 23.521], [10.086, 3.87, 23.527], [10.116, 2.835, 12.217], [1.56, 7.629, 18.61], [1.056, 7.37, 22.135], [6.307, 7.372, 22.138], [3.464, 3.699, 19.786], [4.834, 3.87, 23.522], [5.981, 5.62, 23.95], [3.386, 1.749, 14.975], [4.865, 9.309, 17.044], [4.313, 7.292, 17.047], [7.421, 2.122, 22.428], [3.539, 2.119, 23.891], [3.541, 5.622, 23.893], [0.734, 5.62, 23.948], [10.086, 7.37, 23.527], [1.815, 0.206, 18.575], [10.457, 7.295, 19.762], [3.583, 7.366, 21.936], [2.244, 2.137, 20.249], [10.104, 9.303, 19.819], [8.831, 3.869, 21.945], [7.421, 5.622, 22.43], [5.98, 9.123, 23.949], [3.5, 0.36, 19.784], [9.499, 9.736, 16.993], [1.878, 0.576, 14.458], [2.446, 3.147, 17.848], [4.085, 4.558, 15.89], [5.673, 10.089, 15.422], [1.062, 0.705, 16.234], [8.738, 0.832, 16.656], [4.904, 6.064, 16.005], [6.986, 7.431, 19.408], [9.734, 2.212, 16.921], [4.792, 1.97, 20.184], [8.948, 7.167, 18.444], [6.145, 2.683, 16.477], [6.661, 5.752, 16.376], [8.257, 3.907, 15.107], [2.136, 6.198, 14.229], [7.107, 7.711, 12.185], [7.994, 0.852, 15.074], [4.615, 0.966, 17.831], [0.264, 7.687, 16.179], [7.66, 0.756, 18.105], [8.571, 7.865, 16.472], [7.216, 4.067, 16.501], [1.258, 9.252, 17.178], [8.711, 5.064, 13.898]]}, "structure_after_r2SCAN": {"cell_angstrom": [10.5, 10.5, 29.0], "elements": "O O O Si O O Si O O Si Si Si O O Si Si O Si O Si O Si Si Si O O Si O Si O O O Si Si O O Si O O Si O O Si O O O O O O O O O O Si O Si Si O O Si O O O O O O O O Si O O O O Hf Hf O O O O O O O O Hf Hf O O Hf O O O Hf O O O O Hf Hf O O O O Hf O Hf O O O Hf O Hf Hf O O O O O Hf Hf Hf O O O Hf Hf O O Hf O Hf O O O Hf O Hf O O O O Hf O Hf O Zr O O O O Ge Ge Zr O O O O O O O O O O O O Zr Ge Zr Ge", "tags": "011011110011110001000010000011011101011110111101000011001110011110001010212112212221211212111111112222111222212212111221122122111222221121122211111111111111111111111111", "positions_angstrom": [[9.99, 1.163, 5.247], [6.716, 1.436, 10.425], [6.526, 10.183, 12.917], [6.334, 0.602, 7.037], [10.239, 8.104, 9.208], [7.432, 5.193, 12.44], [3.334, 6.168, 13.399], [0.974, 7.848, 11.52], [8.33, 4.993, 7.74], [7.31, 4.896, 9.004], [0.118, 1.825, 9.198], [4.392, 9.082, 9.567], [7.937, 9.648, 10.714], [2.529, 10.165, 11.726], [10.016, 8.405, 7.628], [2.273, 7.023, 6.857], [2.165, 5.665, 5.959], [7.721, 6.433, 11.437], [5.89, 4.426, 8.323], [10.462, 2.546, 6.036], [2.137, 4.033, 8.028], [7.879, 7.685, 5.814], [3.892, 3.734, 11.398], [8.198, 4.75, 6.123], [9.816, 9.944, 7.127], [5.176, 10.099, 6.485], [4.969, 8.501, 6.707], [7.59, 0.715, 6.019], [6.959, 2.86, 11.138], [7.143, 6.216, 9.927], [8.616, 7.689, 7.251], [5.493, 3.485, 11.423], [2.786, 0.805, 10.496], [0.109, 7.059, 10.389], [2.608, 6.528, 8.382], [7.778, 3.743, 10.021], [9.007, 10.452, 5.802], [3.196, 2.233, 11.202], [3.362, 4.658, 10.17], [7.775, 0.428, 9.749], [0.485, 1.476, 13.151], [3.49, 7.952, 6.263], [6.723, 9.18, 11.688], [9.331, 6.637, 11.292], [9.262, 0.978, 9.52], [0.952, 8.998, 13.859], [8.546, 9.016, 5.05], [0.136, 2.994, 10.315], [6.987, 0.029, 8.402], [0.841, 7.789, 6.906], [8.214, 6.169, 5.28], [1.482, 3.083, 5.676], [7.7, 8.748, 14.795], [6.802, 10.054, 14.518], [6.249, 7.796, 5.969], [5.566, 3.624, 6.924], [2.221, 5.188, 9.178], [5.406, 9.047, 10.793], [1.453, 0.942, 9.556], [2.477, 4.132, 6.444], [10.492, 2.224, 7.619], [10.021, 4.482, 13.223], [3.919, 0.164, 9.48], [3.035, 8.336, 10.029], [3.54, 4.702, 12.664], [5.664, 2.043, 7.237], [4.088, 3.887, 6.296], [4.992, 8.235, 8.296], [2.477, 8.504, 11.536], [6.736, 4.058, 5.876], [0.851, 5.685, 9.934], [9.41, 3.754, 5.693], [3.274, 0.064, 21.749], [8.527, -0.064, 19.685], [1.861, 5.321, 22.234], [3.367, 7.516, 12.444], [2.237, 8.8, 20.264], [8.482, 1.822, 23.714], [8.484, 8.818, 23.715], [2.336, 5.297, 20.03], [0.746, 0.071, 21.949], [5.997, 3.572, 21.949], [0.424, 8.822, 23.761], [0.261, 7.222, 14.073], [9.778, 0.07, 23.341], [7.424, 3.48, 18.002], [2.686, 9.202, 16.112], [1.862, 8.821, 22.234], [8.803, 6.445, 14.578], [8.483, 5.322, 23.716], [6.456, 8.061, 17.308], [8.586, 3.686, 19.692], [4.929, 6.314, 19.458], [7.225, 1.866, 20.143], [7.36, 5.3, 20.122], [4.625, 3.534, 18.285], [3.143, 7.139, 19.458], [5.863, 1.921, 18.587], [8.525, 7.065, 21.756], [3.232, 8.819, 23.707], [8.526, 0.066, 21.758], [0.423, 1.822, 23.762], [3.721, 2.515, 16.397], [4.523, 6.507, 14.444], [0.636, 1.663, 18.015], [5.998, 0.073, 21.948], [3.272, 3.568, 21.751], [0.744, 3.571, 21.946], [4.525, 7.071, 23.336], [4.292, 8.959, 18.926], [7.114, 8.822, 22.242], [1.86, 1.822, 22.233], [7.109, 8.918, 20.107], [5.671, 1.821, 23.762], [10.06, 4.934, 19.577], [8.052, 2.564, 12.296], [9.69, 1.689, 19.438], [4.525, 0.07, 23.334], [9.778, 3.57, 23.34], [10.008, 2.801, 12.195], [1.2, 7.361, 18.42], [0.747, 7.07, 21.948], [5.998, 7.072, 21.95], [3.155, 3.439, 19.618], [4.525, 3.571, 23.335], [5.672, 5.32, 23.763], [3.118, 1.558, 14.811], [4.563, 9.139, 16.904], [3.833, 7.058, 17.147], [7.112, 1.822, 22.24], [3.23, 1.819, 23.704], [3.232, 5.322, 23.706], [0.425, 5.32, 23.76], [9.777, 7.07, 23.34], [1.526, -0.068, 18.442], [10.133, 6.981, 19.619], [3.274, 7.067, 21.749], [1.922, 1.867, 20.062], [9.823, 8.978, 19.739], [8.522, 3.569, 21.758], [7.113, 5.322, 22.242], [5.672, 8.823, 23.762], [3.203, 0.061, 19.635], [9.234, 9.579, 17.022], [1.611, 0.367, 14.387], [2.15, 2.918, 17.721], [3.655, 4.383, 15.798], [5.426, 9.942, 15.311], [0.756, 0.487, 16.126], [8.507, 0.685, 16.585], [4.488, 5.855, 16.088], [6.654, 7.124, 19.235], [9.496, 2.069, 16.853], [4.475, 1.694, 20.017], [8.636, 6.938, 18.272], [5.783, 2.454, 16.283], [6.23, 5.507, 16.412], [7.891, 3.764, 15.02], [1.858, 6.141, 14.056], [7.09, 7.697, 12.172], [7.758, 0.785, 15.018], [4.285, 0.692, 17.65], [-0.036, 7.551, 15.976], [7.33, 0.514, 17.935], [8.28, 7.713, 16.355], [6.823, 3.846, 16.401], [0.974, 8.993, 17.062], [8.439, 4.91, 13.864]]}, "run_times": ["melt and quench of 2 cells with the learned potential PET-MAD, 64 runs (168 atoms): 2,109 to 6,136 s each on 4 vCPUs (AMD EPYC, Intel Xeon).", "r²SCAN relaxation, 128 runs (168 atoms): 109 to 1,569 s each on 16 vCPUs (AMD EPYC, Intel Xeon).", "HSE06 single point, 4 runs (168 atoms): 424 to 1,477 s each on 16 vCPUs (AMD EPYC, Intel Xeon)."]}